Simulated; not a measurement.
{"formula": "Mg3Pt2Ag", "space_group": "P4/mmm", "property": "electric field gradients and quadrupole couplings", "method": {"name": "r²SCAN", "program": "dft", "known_error": "These runs use's own PAW data, which differ from the ground state's."}, "notes": ["The gradients are for atoms at rest. Vzz is the tensor's principal value of largest size. A coupling is the size of eQVzz/h, for the isotope's tabulated quadrupole moment Q (Stone, IAEA, INDC(NDS)-0833, 2021). A site's number counts its element's sites in the structure's order.", "Spin–orbit coupling is left out, which can move the gradients at and beside Pt. In our tests it moved some heavy elements' by next to nothing, and Bi's in Bi₂Se₃ by over half.", "We haven't compared a gradient at Pt with measurement, so the known error doesn't cover it."], "caution": "Some of these results are doubtful; see the notes after them.", "values": {"sites": {"Mg1": {"Vzz_1e21_V_per_m2": -0.33, "asymmetry": 0.0, "isotope": "25Mg", "quadrupole_coupling_size_MHz": 1.57, "highest_NQR_line_MHz": 0.471}, "Mg2": {"Vzz_1e21_V_per_m2": -0.09, "asymmetry": 0.0, "isotope": "25Mg", "quadrupole_coupling_size_MHz": 0.419, "highest_NQR_line_MHz": 0.126}, "Pt": {"Vzz_1e21_V_per_m2": 11.2, "asymmetry": 0.0, "Vzz_axis": "along c"}, "Ag": {"Vzz_1e21_V_per_m2": 4.19, "asymmetry": 0.0}}}, "structure": {"cell": {"a": 3.031, "c": 10.663}, "sites": [["Mg", "1a", 0, 0, 0], ["Mg", "2g", 0, 0, 0.3148], ["Pt", "2h", 0.5, 0.5, 0.16], ["Ag", "1d", 0.5, 0.5, 0.5]], "relaxed_in": "r²SCAN", "starting_structure": "a calculated one from the Alexandria database"}, "ground_state": {"method": "r²SCAN", "program": "dft", "energy_above_hull_meV_per_atom": 17, "magnetic_order": "none"}, "notes_on_the_results": {"notes": ["By Löwdin's projections in the DFT code, Pt's d orbitals hold 9.42 electrons, and dxy + dx²−y² − (dxz + dyz)/2 − dz² is −0.07, with z along the axis of Vzz. These counts move charge from anions to cations, so they compare only between sites with like neighbours, and to about 0.03 electron. A positive imbalance makes Vzz more positive, but uneven p orbitals, which aren't counted, often outweigh it.", "The gradient at Pt is what is left of large parts that cancel.", "At Mg1, Mg2 and Ag, a coarser mesh of k-points may change the gradient by up to a quarter, or by 0.04 × 10²¹ V/m² where it is small."]}, "run_times": {"this_property": ["r²SCAN single point with electric field gradients (6 atoms, 3,920 k-points): 48 s on 4 vCPUs (Intel Xeon).", "r²SCAN single point with electric field gradients on a coarser k-mesh as a check (6 atoms, 1,800 k-points): 52 s on 4 vCPUs (Intel Xeon).", "r²SCAN single point (6 atoms, 864 k-points): 23 s on 4 vCPUs (Intel Xeon).", "Together these used 8.2 vCPU-minutes."]}}